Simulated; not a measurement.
{"formula": "Sc4InSnN2", "space_group": "P-6m2", "property": "plasma frequency and Fermi velocity", "method": {"name": "r²SCAN", "program": "The DFT code and BoltzTraP2 26.3.1", "known_error": "In our tests on 28 metals, its plasma frequencies missed the measured ones by 13% in the median and were mostly too high, most of all in the magnets Fe and FeSn, at 1.7 and 2.6 times the measured."}, "notes": ["BoltzTraP2 interpolated the bands from 132 irreducible k-points. The sums over the Fermi surface are at 300 K, without spin–orbit coupling. The plasma frequency is Drude's, unscreened. All electrons are taken to have one mean free path λ, which isn't calculated. Correlations that make electrons heavier are left out."], "values": {"plasma_frequency_eV": 3.92, "rms_fermi_velocity_1e5_m_per_s": 4.74, "resistivity_times_mean_free_path_1e-16_ohm_m2": 16.0, "lowest_plasma_frequency_eV": 1.5, "highest_plasma_frequency_eV": 4.68, "resistivity_times_mean_free_path_along_best_axis_1e-16_ohm_m2": 11.5, "resistivity_times_mean_free_path_along_worst_axis_1e-16_ohm_m2": 75.9}, "structure": {"cell": {"a": 3.281, "c": 14.617}, "sites": [["Sc", "2g", 0, 0, 0.3338], ["Sc", "2h", "1/3", "2/3", 0.1708], ["In", "1a", 0, 0, 0], ["Sn", "1d", "1/3", "2/3", 0.5], ["N", "2i", "2/3", "1/3", 0.2531]], "relaxed_in": "r²SCAN", "starting_structure": "a calculated one from the Open Quantum Materials Database"}, "ground_state": {"method": "r²SCAN", "program": "dft", "energy_above_hull_meV_per_atom": 40, "magnetic_order": "none"}, "notes_on_the_results": {"notes": ["The plasma frequency is 4.68 eV in the ab plane and 1.50 along c, with a root mean square of 3.92. On their own k-mesh, these sums have 0.45 states per eV and atom at the Fermi level.", "The resistivity times λ is 11.5 × 10⁻¹⁶ Ω m² in the ab plane and 75.9 along c, with a harmonic mean of 16.0."]}, "run_times": {"this_property": ["r²SCAN single point with band energies, 2 runs (8 atoms, 432 k-points): 18 s (bands at 72 k-points) and 28 s (bands at 132 k-points) on 4 vCPUs (AMD EPYC).", "r²SCAN single point with band energies (8 atoms, 432 k-points, bands at 320 k-points): 14 s on 16 vCPUs (AMD EPYC).", "BoltzTraP2, band interpolation and Boltzmann transport, 2 runs (8 atoms, 5 bands): 5 s (132 irreducible k-points) and 7 s (72 irreducible k-points) on 4 vCPUs (AMD EPYC).", "Together these used 7.6 vCPU-minutes."]}}